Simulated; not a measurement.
{"formula": "Sr2ScInS5", "space_group": "Cmc2_1", "property": "effective masses", "method": {"name": "r²SCAN without spin–orbit coupling or phonons, as the bare bands' conductivity masses, averaged over each edge's carriers at 300 K", "program": "The DFT code and BoltzTraP2 26.3.1", "known_error": "In our tests against HSE06 with spin–orbit coupling, r²SCAN's mean masses were 8% off for the electrons of 12 semiconductors and 13% off for the holes of nine, which were mostly too light."}, "notes": ["A carrier's mass is the harmonic mean over directions.", "The distance to the next band is the least at one k-point, among the states within 0.1 eV of the edge.", "Coordinates of k are in the reciprocal axes of the conventional cell.", "The remaining notes are on the crystal's structure and ground state.", "The gap in r²SCAN is typically 20 to 30% too narrow, by our tests."], "structure": {"cell": {"a": 3.955, "b": 17.21, "c": 12.545}, "sites": [["Sr", "4a", 0, 0.1128, 0], ["Sr", "4a", 0, 0.1371, 0.3696], ["Sc", "4a", 0, 0.2164, 0.6574], ["In", "4a", 0, 0.4515, 0.2338], ["S", "4a", 0, 0.056, 0.6188], ["S", "4a", 0, 0.2847, 0.0226], ["S", "4a", 0, 0.3094, 0.2991], ["S", "4a", 0, 0.3599, 0.6791], ["S", "4a", 0, 0.4941, 0.9089]], "relaxed_in": "r²SCAN", "starting_structure": "a calculated one from the Alexandria database"}, "values": {"electron_mass_mₑ": 0.65, "electron_masses_by_direction_mₑ": {"along a": 0.36, "along c": 0.7, "along b": 2.4}, "electron_density_of_states_mass_mₑ": 0.79, "effective_density_of_conduction_states_at_300_K_per_cm3": 1.8e+19, "conduction_bottom_at": "zone-boundary point k = (0, 1, 0)", "distance_to_the_next_conduction_band_eV": 0.24, "hole_mass_mₑ": 1.2, "hole_masses_by_direction_mₑ": {"along c": 0.75, "along a": 1.5, "along b": 2.3}, "hole_density_of_states_mass_mₑ": 1.2, "effective_density_of_valence_states_at_300_K_per_cm3": 3.5e+19, "valence_top_at": "Γ", "distance_to_the_next_valence_band_eV": 0.04}, "ground_state": {"method": "r²SCAN", "program": "dft", "energy_above_hull_meV_per_atom": 22, "magnetic_order": "none"}, "run_times": {"this_property": ["r²SCAN single point with band energies, 6 runs (18 atoms, 24 k-points): from 25 s (bands at 34 k-points) to 2.3 min (bands at 320 k-points) on 16 vCPUs, summing to 7.8 min.", "BoltzTraP2, band interpolation and Boltzmann transport (18 atoms, 7 bands, 384 irreducible k-points): 11 s on 4 vCPUs (AMD EPYC).", "Together these used 2.1 vCPU-hours."]}}